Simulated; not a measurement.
{"material": "amorphous SiO₂/largely crystalline HfO₂ with an oxide layer of 75% Sm and 25% Zr", "family": "dipole layers between amorphous silica and largely crystalline hafnia", "design": {"dopant": "Zr", "codopant": "Sm", "share": 75}, "added_cations_1e14_per_cm2": {"Sm": 5.44, "Zr": 1.81}, "method": "Learned potentials made this structure. NEP89 quenched the two films, and PET-MAD relaxed them, and then, with every mass set to 25 u, melted the middle of the stack at 5000 K, held it at 3200 K for 4.5 ps, cooled it to 1400 K in 9 ps and then to 100 K, and relaxed it. r²SCAN in our DFT code at 500 eV (PAW, Γ point, dipole correction) then relaxed it for up to 12 steps, towards 0.12 eV/Å. Atoms tagged 0 stayed where the potentials put them, and those tagged 2 moved as one body. The undoped stacks' and crystalline oxides' values were calculated beforehand in our DFT code, with the same PAW files. A threshold shift is the vacuum step of a blank, which is the same stack with a layer of HfO₂, less this stack's. The learned potential is poor for open 4f shells, so it melted Y in place of Sm, and only the DFT relaxation tells the two apart. There Sm is trivalent, with its 4f electrons held in the core, so their levels are left out of the gap.", "check_against_measurements": "This method missed its check: for six elements, differences between mean shifts were 0.32 V off, where 0.25 was allowed and predicting no change gives 0.44. That supports a large change's direction, and not its size. The other quantities are unchecked. No measured shift was compared for Sm. No measured shift was compared for Zr.", "limits": "There is no silicon channel, gate metal or fixed charge, and the layer was put at the interface by hand. The potentials have no explicit long-range electrostatics. PET-MAD's energies favour large dipoles more than r²SCAN's do, so it probably exaggerates differences between layers. The slab's free faces can set its gap. The melt's height is fixed by an assumed volume for each oxide, which the added thickness mostly repeats.", "note": "This is one small glass. Its step scatters from glass to glass by 0.6 to 1.2 V, depending on the layer, so only the mean of many is a prediction. A state's shares are as our DFT code divides it among the atoms, and another division would give other shares.", "caution": "Some of these results are doubtful; see the notes after them.", "zero_of_the_shifts": "The blank only adds HfO₂ to HfO₂, which should shift nothing, yet its vacuum step lies 0.26 ± 0.05 V from that of the stack with no layer, for an unknown cause. So the zero of these shifts is unsure by about that much, and those from the blank were mostly more negative than the measured ones.", "threshold_shift_of_all_cells_V": {"mean": -0.406, "standard_error": 0.067, "cells": 128, "mean_from_the_stack_with_no_layer": -0.142}, "r2SCAN": {"vacuum_step_hafnia_less_silica_eV": 0.599, "slab_gap_eV": 2.586, "highest_filled_state_shares": {"O": 0.96, "Si": 0.0, "Hf": 0.04, "Sm": 0.0, "Zr": 0.0}, "lowest_empty_state_shares": {"O": 0.53, "Si": 0.47, "Hf": 0.0, "Sm": 0.0, "Zr": 0.0}, "threshold_shift_V": -2.289, "largest_force_left_eV_per_angstrom": 0.049, "dopants": {"Sm": {"effective_coordination_number": 5.24, "oxygen_bond_angstrom": 2.328, "share_of_its_oxygens_on_Si": 0.46, "share_of_its_oxygens_on_Hf": 0.61}, "Zr": {"effective_coordination_number": 5.17, "oxygen_bond_angstrom": 2.071, "share_of_its_oxygens_on_Si": 0.36, "share_of_its_oxygens_on_Hf": 0.64}}, "Si_O_Si_bridges": 40, "oxygens_on_one_Si": 15, "O_O_bonds": 0}, "structure_from_the_learned_potentials": {"cell_angstrom": [10.5, 10.5, 29.0], "elements": "O O O O O O O O O Si O O Si Si O Si Si Si O O O O O O O Si O O O O O Si O O O O O O O O O O Si Si Si O Si O O O Si O O O Si Si O O Si Si Si O Si O Si Si O O Si O Si Si O Hf O O O O O O O Hf Hf O O O Hf Hf O Hf O O O Hf Hf O Hf O O O Hf O O O O O O Hf O O O O Hf O O Hf O Hf Hf O O O O Hf O Hf O O O O O Hf O Hf Hf O Hf Hf O Hf O Hf O O O Sm O Sm O Sm Sm Zr O Sm O O O Zr O O O O Sm O O", "tags": "100100010010101110101101110110001101111000110010000000101110111110110000222121121221112121122211111112121211212221111122122112111222221221222122111111111111111111111", "positions_angstrom": [[1.645, 3.021, 9.857], [7.977, 2.748, 6.74], [0.426, 9.484, 7.322], [8.683, 10.388, 12.649], [2.584, 2.646, 5.612], [4.185, 0.449, 6.074], [9.515, 9.741, 5.136], [1.7, 5.688, 9.792], [2.039, 4.202, 7.639], [7.746, 1.691, 7.936], [10.444, 8.635, 13.601], [6.371, 1.012, 7.479], [2.179, 1.651, 9.308], [0.568, 9.525, 5.696], [3.358, 7.052, 18.623], [5.197, 4.671, 9.46], [9.7, 4.707, 12.759], [9.56, 9.828, 8.11], [5.305, 0.37, 10.031], [1.297, 8.131, 5.198], [8.461, 6.47, 9.83], [4.849, 3.02, 9.55], [8.597, 4.931, 5.498], [8.584, 7.933, 11.828], [7.372, 2.081, 9.474], [1.38, 4.419, 10.8], [0.085, 3.268, 6.11], [4.573, 7.138, 13.061], [4.282, 8.355, 10.275], [8.351, 9.051, 7.355], [9.152, 0.88, 7.94], [5.559, 10.349, 6.732], [1.006, 1.355, 12.73], [10.34, 6.047, 13.401], [2.138, 6.81, 7.374], [2.271, 0.538, 10.41], [9.48, 9.106, 9.57], [6.047, 2.182, 11.765], [10.349, 4.446, 11.234], [9.245, 4.48, 8.082], [2.243, 1.184, 7.765], [7.773, 6.522, 7.45], [0.852, 7.296, 13.516], [5.852, 0.688, 15.506], [9.147, 3.828, 6.574], [1.614, 5.299, 5.316], [4.945, 2.178, 12.974], [8.038, 7.598, 5.113], [1.598, 0.23, 5.363], [6.657, 4.666, 8.709], [1.607, 3.85, 6.12], [4.051, 5.562, 8.632], [10.165, 6.702, 6.478], [6.602, 9.758, 5.592], [5.908, 1.869, 10.18], [1.216, 6.734, 6.039], [8.006, 3.454, 15.637], [6.106, 8.306, 18.166], [5.411, 9.27, 9.583], [2.69, 1.112, 6.195], [8.863, 8.878, 13.15], [2.457, 4.59, 11.956], [8.359, 8.068, 10.254], [4.867, 3.611, 13.667], [2.325, 0.667, 12.146], [8.066, 5.465, 8.63], [5.156, 5.372, 10.919], [6.89, 8.686, 9.911], [8.619, 6.443, 6.077], [5.19, 9.317, 7.963], [2.451, 5.576, 8.387], [8.099, 9.102, 5.743], [5.659, 3.933, 22.07], [4.189, 7.433, 23.457], [2.893, 2.186, 23.832], [2.407, 1.634, 18.012], [5.336, 9.183, 23.883], [6.887, 5.64, 20.186], [7.439, 0.864, 15.427], [8.188, 3.934, 21.88], [6.785, 2.157, 20.326], [6.775, 5.683, 22.361], [1.525, 2.186, 22.357], [1.591, 2.242, 20.309], [9.633, 4.829, 19.251], [0.317, 0.172, 18.678], [1.526, 9.185, 22.355], [0.876, 7.343, 19.349], [0.087, 2.183, 23.884], [4.188, 8.699, 17.823], [4.792, 4.688, 17.131], [2.894, 9.188, 23.83], [2.892, 5.689, 23.831], [4.189, 0.433, 23.46], [8.022, 3.854, 19.815], [0.992, 6.881, 17.478], [0.554, 3.478, 19.015], [5.312, 9.676, 15.837], [9.478, 8.05, 19.288], [5.212, 0.996, 14.038], [2.622, 6.17, 16.615], [2.939, 7.435, 21.873], [9.383, 2.24, 19.818], [5.334, 5.682, 23.882], [10.464, 2.664, 17.327], [8.143, 5.686, 23.836], [4.433, 2.916, 19.025], [6.76, 4.73, 16.639], [0.409, 3.936, 22.071], [7.329, 9.315, 20.25], [0.41, 7.435, 22.07], [0.087, 9.185, 23.883], [9.44, 7.434, 23.463], [7.757, 0.623, 18.21], [2.543, 9.595, 16.696], [5.718, 1.477, 18.802], [10.002, 0.822, 15.655], [8.592, 1.989, 16.799], [4.188, 3.932, 23.461], [8.189, 0.435, 21.878], [7.566, 6.314, 17.54], [8.145, 2.187, 23.837], [8.19, 7.434, 21.878], [1.227, 0.67, 16.697], [1.554, 5.632, 20.232], [6.776, 2.185, 22.363], [1.702, 9.066, 20.166], [4.259, 10.46, 19.057], [2.617, 4.482, 15.538], [2.939, 0.435, 21.874], [5.661, 0.435, 22.07], [9.442, 0.433, 23.461], [0.41, 0.435, 22.066], [1.524, 5.686, 22.357], [2.286, 0.462, 19.683], [5.336, 2.184, 23.887], [6.777, 9.184, 22.36], [8.937, 0.213, 19.745], [5.663, 7.434, 22.069], [9.439, 3.934, 23.464], [8.145, 9.187, 23.835], [7.575, 7.465, 19.406], [2.936, 3.935, 21.876], [0.086, 5.685, 23.885], [7.227, 3.201, 18.058], [9.378, 1.5, 13.718], [7.91, 8.421, 14.346], [3.679, 4.945, 19.698], [2.413, 1.839, 15.484], [6.147, 5.313, 13.054], [2.058, 3.292, 13.809], [3.47, 3.066, 16.903], [3.45, 1.892, 12.341], [3.518, 8.746, 14.528], [8.123, 4.639, 12.63], [2.872, 9.857, 12.809], [5.236, 1.679, 16.696], [3.573, 6.873, 11.458], [1.816, 7.349, 12.203], [1.88, 7.201, 14.802], [4.218, 7.41, 16.179], [2.285, 4.371, 18.099], [6.751, 7.829, 15.978], [6.475, 5.9, 15.061], [10.345, 3.519, 13.659]]}, "structure_after_r2SCAN": {"cell_angstrom": [10.5, 10.5, 29.0], "elements": "O O O O O O O O O Si O O Si Si O Si Si Si O O O O O O O Si O O O O O Si O O O O O O O O O O Si Si Si O Si O O O Si O O O Si Si O O Si Si Si O Si O Si Si O O Si O Si Si O Hf O O O O O O O Hf Hf O O O Hf Hf O Hf O O O Hf Hf O Hf O O O Hf O O O O O O Hf O O O O Hf O O Hf O Hf Hf O O O O Hf O Hf O O O O O Hf O Hf Hf O Hf Hf O Hf O Hf O O O Sm O Sm O Sm Sm Zr O Sm O O O Zr O O O O Sm O O", "tags": "100100010010101110101101110110001101111000110010000000101110111110110000222121121221112121122211111112121211212221111122122112111222221221222122111111111111111111111", "positions_angstrom": [[1.663, 3.023, 9.873], [7.977, 2.748, 6.74], [0.426, 9.484, 7.322], [8.893, 10.406, 12.499], [2.584, 2.646, 5.612], [4.185, 0.449, 6.074], [9.515, 9.741, 5.136], [1.657, 5.692, 9.756], [2.039, 4.202, 7.639], [7.746, 1.691, 7.936], [10.6, 8.67, 13.566], [6.371, 1.012, 7.479], [2.173, 1.653, 9.309], [0.568, 9.525, 5.696], [3.575, 7.106, 18.653], [5.21, 4.693, 9.483], [9.909, 4.722, 12.92], [9.56, 9.828, 8.11], [5.38, 0.378, 10.027], [1.297, 8.131, 5.198], [8.473, 6.462, 9.824], [4.904, 3.04, 9.627], [8.597, 4.931, 5.498], [8.705, 7.905, 11.807], [7.41, 2.102, 9.465], [1.495, 4.447, 10.815], [0.085, 3.268, 6.11], [4.706, 7.148, 13.107], [4.353, 8.361, 10.28], [8.351, 9.051, 7.355], [9.152, 0.88, 7.94], [5.559, 10.349, 6.732], [1.203, 1.354, 12.721], [10.429, 6.104, 13.573], [2.138, 6.81, 7.374], [2.369, 0.538, 10.386], [9.52, 9.083, 9.549], [6.225, 2.126, 11.789], [10.513, 4.497, 11.377], [9.245, 4.48, 8.082], [2.243, 1.184, 7.765], [7.773, 6.522, 7.45], [1.006, 7.322, 13.579], [6.158, 0.721, 15.561], [9.147, 3.828, 6.574], [1.614, 5.299, 5.316], [5.135, 2.055, 13.007], [8.038, 7.598, 5.113], [1.598, 0.23, 5.363], [6.657, 4.666, 8.709], [1.607, 3.85, 6.12], [4.051, 5.562, 8.632], [10.165, 6.702, 6.478], [6.602, 9.758, 5.592], [5.967, 1.875, 10.206], [1.216, 6.734, 6.039], [8.356, 3.486, 15.702], [6.386, 8.225, 18.322], [5.461, 9.278, 9.584], [2.69, 1.112, 6.195], [9.038, 8.919, 13.068], [2.702, 4.599, 11.839], [8.406, 8.063, 10.251], [5.03, 3.486, 13.707], [2.472, 0.609, 12.114], [8.066, 5.465, 8.63], [5.255, 5.436, 10.909], [6.948, 8.701, 9.907], [8.619, 6.443, 6.077], [5.19, 9.317, 7.963], [2.451, 5.576, 8.387], [8.099, 9.102, 5.743], [6.072, 3.924, 22.112], [4.602, 7.424, 23.5], [3.306, 2.177, 23.875], [2.731, 1.685, 18.057], [5.748, 9.174, 23.925], [7.256, 5.614, 20.236], [7.731, 0.934, 15.398], [8.601, 3.925, 21.922], [7.195, 2.106, 20.361], [7.188, 5.674, 22.403], [1.938, 2.177, 22.4], [1.982, 2.252, 20.357], [10.005, 4.822, 19.287], [0.661, 0.197, 18.722], [1.939, 9.176, 22.397], [1.291, 7.332, 19.392], [0.5, 2.174, 23.926], [4.519, 8.718, 17.907], [5.162, 4.719, 17.287], [3.307, 9.179, 23.872], [3.305, 5.68, 23.874], [4.602, 0.424, 23.502], [8.418, 3.844, 19.87], [1.251, 6.824, 17.52], [0.955, 3.502, 19.079], [5.64, 9.743, 16.029], [9.876, 8.023, 19.348], [5.425, 0.873, 14.082], [2.902, 6.204, 16.674], [3.352, 7.426, 21.915], [9.775, 2.249, 19.858], [5.747, 5.673, 23.925], [10.826, 2.684, 17.375], [8.556, 5.677, 23.879], [4.798, 2.871, 19.073], [7.118, 4.739, 16.741], [0.822, 3.926, 22.113], [7.734, 9.323, 20.275], [0.823, 7.426, 22.112], [0.5, 9.176, 23.925], [9.853, 7.425, 23.505], [8.134, 0.629, 18.214], [2.834, 9.644, 16.778], [6.109, 1.479, 18.836], [10.31, 0.87, 15.674], [8.961, 2.019, 16.848], [4.601, 3.923, 23.503], [8.602, 0.426, 21.92], [7.96, 6.303, 17.616], [8.558, 2.177, 23.88], [8.603, 7.424, 21.921], [1.516, 0.728, 16.771], [1.921, 5.61, 20.274], [7.189, 2.176, 22.405], [2.092, 9.086, 20.204], [4.616, 10.49, 19.067], [3.01, 4.518, 15.598], [3.352, 0.426, 21.916], [6.074, 0.426, 22.113], [9.854, 0.424, 23.504], [0.823, 0.426, 22.109], [1.937, 5.677, 22.399], [2.664, 0.478, 19.723], [5.748, 2.174, 23.93], [7.19, 9.175, 22.402], [9.299, 0.238, 19.792], [6.076, 7.424, 22.112], [9.852, 3.925, 23.506], [8.557, 9.178, 23.878], [7.982, 7.45, 19.496], [3.349, 3.926, 21.918], [0.499, 5.676, 23.927], [7.577, 3.199, 18.121], [9.489, 1.57, 13.712], [8.04, 8.53, 14.246], [4.17, 4.981, 19.768], [2.764, 1.824, 15.536], [6.317, 5.28, 13.112], [2.37, 3.302, 13.845], [3.82, 3.087, 16.971], [3.675, 1.761, 12.331], [3.753, 8.932, 14.633], [8.341, 4.494, 12.782], [2.986, 9.745, 12.693], [5.591, 1.766, 16.707], [3.688, 6.908, 11.53], [1.874, 7.228, 12.207], [2.076, 7.282, 14.829], [4.494, 7.461, 16.233], [2.652, 4.395, 18.137], [7.106, 7.855, 16.058], [6.745, 5.877, 15.149], [10.643, 3.571, 13.781]]}, "notes_on_the_results": {"known_limit": "Where our DFT code holds a lanthanide's 4f shell in the core, it uses pslibrary's PAW files with an added f projector. That projector was set by agreement with VASP, so a repeat in VASP isn't wholly independent. "}, "run_times": ["melt and quench of 2 cells with the learned potential PET-MAD, 64 runs (165 atoms): 2,221 to 6,675 s each on 4 vCPUs (AMD EPYC, Intel Xeon).", "r²SCAN relaxation in our DFT code, 128 runs (165 atoms): 161 to 1,222 s each on 16 vCPUs (AMD EPYC, Intel Xeon).", "HSE06 single point in our DFT code, 4 runs (165 atoms): 526 to 1,057 s each on 16 vCPUs (AMD EPYC, Intel Xeon)."]}